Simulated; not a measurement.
{"formula": "Zr2Pd2Al", "space_group": "P4/mbm", "property": "relaxed structure and formation energy", "method": {"name": "r²SCAN", "program": "dft", "known_error": "On alloys and other crystals with few anions or none in our tests, it missed measured formation enthalpies by 0.05 eV per atom and volumes by 1.5% on average. Its competing phases and elements may have used any of our builds. Put on one zero, their energies agreed within 0.13 meV per atom in nine of ten, but about one magnetic run in fifty ended in another state."}, "notes": ["A learned potential took the relaxation's first steps, and DFT finished it. No distortion of lower symmetry was looked for, except any that an order of spins or orbitals brings, so the crystal may be unstable against one.", "The hull is built from a list of measured and predicted phases of these elements, in the same method. Most of those were relaxed by a learned potential and then loosely by DFT, which in a few left the potential's cell as it was.", "In our tests the cohesive energies of 22 transition metals missed by 0.4 eV per atom on average, and a compound carries its elements' errors in proportion.", "The states at the Fermi level are averaged over about 0.1 eV.", "The formation energy is relative to ω-Zr (lower in r²SCAN than its usual form), fcc Pd (ferromagnetic in r²SCAN, unlike the real metal; the moments lower that metal by about 10 meV per Pd atom) and fcc Al.", "Our list of phases has no other structure of this formula, so none was compared."], "structure": {"cell": {"a": 7.348, "c": 3.435}, "sites": [["Zr", "4g", 0.1734, 0.6734, 0], ["Pd", "4h", 0.3695, 0.8695, 0.5], ["Al", "2b", 0, 0, 0.5]], "relaxed_in": "r²SCAN", "before_relaxation": {"source": "a calculated one from the Alexandria database", "space_group": "P4/mbm", "cell": {"a": 7.391, "c": 3.46}, "sites": [["Zr", "4g", 0.1731, 0.6731, 0], ["Pd", "4h", 0.3694, 0.8694, 0.5], ["Al", "2b", 0, 0, 0.5]]}}, "values": {"formation_energy_eV_per_atom": -0.695, "energy_above_hull_meV_per_atom": 57, "cohesive_energy_eV_per_atom": 5.33, "band_gap_eV": 0.0, "states_at_fermi_level_per_eV_per_atom": 0.56, "unenhanced_sommerfeld_coefficient_mJ_per_K2_per_mol_of_atoms": 1.32, "density_g_per_cm3": 7.56, "volume_Å3_per_atom": 18.55, "magnetic_order": "none", "dimensions_of_bonding": 3, "is_polar": false, "nearest_neighbours_Å": {"Zr–Pd": 2.67, "Pd–Al": 2.88}, "neighbours": {"Zr": "6 Pd (2 at 2.67 and 4 at 2.83 Å), 4 Al at 3.21 Å and 2 Zr at 3.43 Å", "Pd": "6 Zr (2 at 2.67 and 4 at 2.83 Å), 1 Pd at 2.71 Å and 2 Al at 2.88 Å", "Al": "4 Pd at 2.88 Å and 8 Zr at 3.21 Å"}, "shortest_distances_of_other_pairs_Å": {"Al–Al": 3.43}, "lowest_mixture_of_other_formulas": [{"formula": "ZrPdAl", "space_group": "P-62c", "share_of_atoms": 0.6, "formation_energy_eV_per_atom": -0.801, "structure_is_by_analogy": true}, {"formula": "ZrPd", "space_group": "Cmcm", "share_of_atoms": 0.4, "formation_energy_eV_per_atom": -0.68, "structure_is_from": "the Materials Project"}], "energy_above_that_mixture_meV_per_atom": 57}, "notes_on_the_results": {"notes": ["No lower state came from starting with parallel or opposed spins."]}, "run_times": {"relaxation_and_ground_state": ["The learned potential PET-MAD, first guess at the structure, which DFT may not use (10 atoms): 10 s on 4 vCPUs (AMD EPYC).", "r²SCAN single point, 9 runs (10 atoms): from 10 s (192 k-points, light settings) to 52 s (160 k-points, spin-polarised, light settings) on 4 vCPUs (Intel Xeon), summing to 3.5 min.", "r²SCAN single point, 3 runs (20 atoms, 96 k-points, spin-polarised, light settings): 10 to 24 s each on 16 vCPUs (Intel Xeon), summing to 50 s.", "r²SCAN relaxation (10 atoms, 275 k-points, 4 steps): 15 s on 16 vCPUs (Intel Xeon).", "r²SCAN single point with band energies (10 atoms, 252 k-points, bands at 139 k-points): 12 s on 16 vCPUs (Intel Xeon).", "Together these used 35 vCPU-minutes."]}}